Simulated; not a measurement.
{"formula": "InAlSb2", "space_group": "R3m", "property": "lattice thermal conductivity", "of": {"temperature_K": 600}, "method": {"name": "the phonons' Boltzmann equation with three-phonon, four-phonon and isotope scattering, and wave-like tunnelling between branches, on forces from r²SCAN+rVV10", "program": "The DFT code, phono3py 4.13 and FourPhonon 1.3, with our own scripts for the force constants", "known_error": "In our test of r²SCAN near 300 K on 44 crystals that are bonded in three dimensions, it lay typically 13% above single crystals' measured values and 50% above polycrystals', and one in ten was off by a factor of 2."}, "notes": ["In and Al are ordered here on sites with like surroundings, over which a real sample may mix them at random. The conductivity is the ordered model's. Scattering by disorder is left out, so the disordered alloy's may be several times lower, above all where it mixes unlike masses.", "The conductivity is a mean over directions, for the perfect lattice as it is at 0 K, whether or not that survives to this temperature.", "The force constants were fitted to the forces in 150 randomly displaced supercells, with Born charges found by perturbation theory with r²SCAN.", "The strongest bonds set the cubic forces' share, which says little of a loosely held atom.", "The carriers' medians are weighted by the heat that each mode carries, and that of the free path needn't be the product of the other two. These medians follow whichever modes still carry the heat, so more scattering can raise them.", "Branches are counted from the lowest at each wavevector.", "The phonons' mesh has 3,249 wavevectors, and a listed mode's share of the heat is that of all its equivalent wavevectors together. The modes nearest Γ also stand for the longer waves that the mesh misses, so their shares, and those of the lowest frequencies, depend on the mesh. The four-phonon rates are sampled at random, so the lifetime and share of a mode that is scattered mostly that way can be far off.", "Tunnelling between branches is in the conductivity, and is left out of the shares of the heat and of the medians. Tunnelling isn't calculated again for any figure in grains, with one isotope or without four-phonon scattering.", "The grains' walls are taken to scatter every phonon.", "Wavevectors q are in the reciprocal axes of the conventional cell.", "The values leave out spin–orbit coupling.", "The remaining notes are on the crystal's structure and ground state.", "Without spin–orbit coupling, a narrow gap in r²SCAN+rVV10 of a compound of Sb, Te, Hg or Tl can be too wide as well as too narrow.", "With spin–orbit coupling a gap in r²SCAN+rVV10 is usually too narrow, so it needn't be nearer the real one than the gap without."], "structure": {"cell": {"a": 4.48, "c": 21.959}, "sites": [["In", "3a", 0, 0, 0], ["Al", "3a", 0, 0, 0.4989], ["Sb", "3a", 0, 0, 0.1285], ["Sb", "3a", 0, 0, 0.6199]], "relaxed_in": "r²SCAN+rVV10", "starting_structure": "a calculated one from the Alexandria database"}, "values": {"conductivity_W_per_m_K": 6.9, "conductivity_by_axis_W_per_m_K": {"a": 7.5, "b": 7.5, "c": 5.5}, "isotopically_pure_conductivity_W_per_m_K": 6.9, "conductivity_in_100_nm_grains_W_per_m_K": 3.9, "lattice_thermal_diffusivity_mm2_per_s": 5.4, "isochoric_heat_capacity_MJ_per_m3_K": 1.28, "heat_carriers": {"median_free_path_nm": 53, "median_speed_km_per_s": 2.0, "median_lifetime_ps": 30, "percent_of_heat_capacity_that_carries_half_the_heat": 2.1}, "frequency_below_which_heat_is_carried_cm-1": {"50%": 39, "90%": 86}, "percent_of_heat_by_frequency_cm-1": {"0 to 20": 21, "20 to 40": 31, "40 to 60": 21, "60 to 80": 15, "80 to 100": 6, "100 to 120": 3, "over 120": 4}, "percent_of_heat_by_branch": {"1": 24, "2": 26, "3": 20, "4": 13, "5": 14, "6": 2, "7 to 12": 2}, "modes_that_carry_the_most_heat": [{"branch": 3, "at": "q = (1/19, 0, 0)", "equivalent_wavevectors": 6, "frequency_cm-1": 19, "speed_km_per_s": 4.2, "lifetime_ps": 150, "percent_of_heat": 3.9}, {"branch": 1, "at": "q = (1/19, 0, 0)", "equivalent_wavevectors": 6, "frequency_cm-1": 10, "speed_km_per_s": 2.2, "lifetime_ps": 460, "percent_of_heat": 3.4}, {"branch": 2, "at": "q = (1/19, 0, 0)", "equivalent_wavevectors": 6, "frequency_cm-1": 10, "speed_km_per_s": 2.3, "lifetime_ps": 390, "percent_of_heat": 3.1}, {"branch": 3, "at": "q = (1/19, 0, 1/3)", "equivalent_wavevectors": 6, "frequency_cm-1": 27, "speed_km_per_s": 3.9, "lifetime_ps": 76, "percent_of_heat": 1.6}, {"branch": 1, "at": "q = (1/19, 0, 1/3)", "equivalent_wavevectors": 6, "frequency_cm-1": 16, "speed_km_per_s": 2.4, "lifetime_ps": 200, "percent_of_heat": 1.6}, {"branch": 2, "at": "q = (1/19, 0, 1/3)", "equivalent_wavevectors": 6, "frequency_cm-1": 16, "speed_km_per_s": 2.2, "lifetime_ps": 200, "percent_of_heat": 1.5}, {"branch": 3, "at": "q = (1/19, 1/19, 1/3)", "equivalent_wavevectors": 12, "frequency_cm-1": 37, "speed_km_per_s": 3.5, "lifetime_ps": 49, "percent_of_heat": 1.4}, {"branch": 3, "at": "q = (0, 1/19, 1/3)", "equivalent_wavevectors": 6, "frequency_cm-1": 28, "speed_km_per_s": 3.9, "lifetime_ps": 60, "percent_of_heat": 1.4}], "heat_capacity_weighted_anharmonic_linewidth_percent_of_frequency": 1.3, "cubic_forces_at_classical_thermal_displacements_percent_of_harmonic": 25, "four_phonon_percent_of_heat_carrying_phonons_scattering": 29, "tunnelling_percent_of_conductivity": 1}, "ground_state": {"method": "r²SCAN+rVV10", "program": "dft", "energy_above_hull_meV_per_atom": 15, "magnetic_order": "none"}, "notes_on_the_results": {"notes": ["The conductivity would be 54% higher without four-phonon scattering, and 1% lower in the relaxation-time approximation.", "Our own correction for the longest sound waves, which phono3py's mesh samples poorly, gives 9% of the conductivity.", "A separate calculation of its harmonic spectrum, by frozen waves, found no imaginary mode at its own wavevectors.", "The remaining notes are on the crystal's structure and ground state.", "The crystal lies 15 meV per atom above another structure of this formula, one from Alexandria in space group I-42d."]}, "run_times": {"this_property": ["Drawing of randomly displaced supercells: 1 s on 4 vCPUs (AMD EPYC).", "r²SCAN+rVV10 single point, 98 runs: from 5 s (24 atoms, 12 k-points) to 17 s (32 atoms, 18 k-points) on 16 vCPUs, summing to 15 min.", "r²SCAN+rVV10 single point, 56 runs: from 9 s (16 atoms, 2×2×2 k-mesh) to 19 s (20 atoms, 12 k-points) on 4 vCPUs (AMD EPYC), summing to 13 min.", "r²SCAN DFPT permittivity and Born charges with their ground state (4 atoms, 196 k-points, 9×9×9 k-mesh for the density and further k-points of its own for the field's response): 1.9 min on 4 vCPUs (AMD EPYC).", "phono3py and FourPhonon, phonon Boltzmann transport with three-phonon scattering and randomly sampled four-phonon processes, after a fit of force constants to given forces (4 atoms, 3,249 three-phonon q-points): 2.0 min on 16 vCPUs (Intel Xeon).", "Together these used 5.6 vCPU-hours."]}}